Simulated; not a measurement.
{"formula": "La2Cu2O2TeSe", "space_group": "P4mm", "property": "Seebeck coefficient against doping and temperature", "of": {"carriers": "electrons"}, "method": {"name": "Boltzmann equation at a constant relaxation time, on r²SCAN's bands with spin–orbit coupling", "program": "The DFT code and BoltzTraP2 26.3.1", "known_error": "In our only tests with gaps over 1 eV in r²SCAN, on three oxides and TiCoSb, whose gaps reach 2.2 eV, it fell short of all 14 measured coefficients, typically by a third. Our checks add no k-points between the lines that a note describes, so a value can occasionally be off by several times what they show, above all where many bands cross near an edge, as in a supercell."}, "notes": ["Each mass is that of one parabolic band with as many electrons and the same conductivity or Seebeck coefficient.", "The values without an axis are for grains of all orientations side by side.", "While one sign of carrier conducts, the coefficient depends on how the relaxation time changes with energy, and not on its length. The second set of values has scattering in proportion to the density of states, which in doped crystals missed measurements by more, nearly always falling short, and sometimes had the wrong sign.", "Doping only moves the Fermi level in the static crystal's bands, which is crude at 10²¹ per cm³. Phonon drag and polarons are left out, and whether the crystal can be so doped or so heated isn't calculated.", "The remaining notes are on the crystal's structure and ground state.", "r²SCAN binds monovalent Cu in oxides too weakly against divalent Cu and the metal, by about 0.1 eV for each Cu atom in our test against measurement. So it makes Cu₂O unstable against CuO and Cu, though the real one is stable.", "r²SCAN puts Cu's and Ag's filled d levels too high, so such a compound's gap is typically 0.6 to 1.1 eV too narrow, and can close.", "With spin–orbit coupling a gap in r²SCAN is usually too narrow, so it needn't be nearer the real one than the gap without."], "structure": {"cell": {"a": 4.117, "c": 9.111}, "sites": [["La", "1a", 0, 0, 0], ["La", "1b", 0.5, 0.5, 0.2658], ["Cu", "2c", 0.5, 0, 0.6597], ["O", "2c", 0.5, 0, 0.134], ["Te", "1a", 0, 0, 0.4768], ["Se", "1b", 0.5, 0.5, 0.8172]], "relaxed_in": "r²SCAN", "starting_structure": "a calculated one from the Open Quantum Materials Database"}, "values": {"net_doping_per_cm3": [1e+18, 1e+19, 1e+20, 1e+21], "seebeck_coefficient_microvolt_per_K": {"300 K": [-452, -259, -98, -45], "600 K": [-551, -355, -174, -93], "900 K": [-630, -433, -248, -132]}, "seebeck_coefficient_with_scattering_by_density_of_states_microvolt_per_K": {"300 K": [-399, -207, -59, 22], "600 K": [-488, -292, -114, 13], "900 K": [-546, -349, -161, -11]}, "seebeck_coefficient_by_axis_microvolt_per_K": {"a": {"300 K": [-453, -260, -100, -44], "600 K": [-552, -355, -174, -86], "900 K": [-626, -430, -243, -123]}, "c": {"300 K": [-440, -245, -77, -66], "600 K": [-543, -347, -179, -165], "900 K": [-676, -480, -308, -222]}}, "conductivity_over_relaxation_time_1e18_per_ohm_m_s": {"300 K": [0.049, 0.48, 4.4, 29], "600 K": [0.043, 0.43, 4.0, 27], "900 K": [0.036, 0.35, 3.3, 23]}, "conductivity_over_relaxation_time_by_axis_1e18_per_ohm_m_s": {"a": {"300 K": [0.068, 0.67, 6.2, 41], "600 K": [0.06, 0.6, 5.6, 37], "900 K": [0.05, 0.5, 4.7, 32]}, "c": {"300 K": [0.01, 0.099, 0.77, 6.1], "600 K": [0.0079, 0.078, 0.68, 6.6], "900 K": [0.0071, 0.07, 0.68, 6.9]}}, "undoped_seebeck_coefficient_microvolt_per_K": {"900 K": -137}, "undoped_seebeck_coefficient_with_scattering_by_density_of_states_microvolt_per_K": {"900 K": -282}, "undoped_seebeck_coefficient_by_axis_microvolt_per_K": {"a": {"900 K": -125}, "c": {"900 K": -328}}, "undoped_conductivity_over_relaxation_time_1e18_per_ohm_m_s": {"900 K": 0.00054}, "undoped_conductivity_over_relaxation_time_by_axis_1e18_per_ohm_m_s": {"a": {"900 K": 0.00077}, "c": {"900 K": 9.7e-05}}, "undoped_carriers_of_each_sign_per_cm3": {"900 K": 8700000000000000.0}, "fermi_level_above_the_conduction_band_bottom_eV": {"300 K": [-0.07, -0.01, 0.09, 0.35], "600 K": [-0.2, -0.08, 0.06, 0.32], "900 K": [-0.37, -0.19, 0.01, 0.27]}, "conductivity_mass_in_electron_masses": {"300 K": [0.58, 0.58, 0.64, 0.96], "600 K": [0.66, 0.66, 0.71, 1.0], "900 K": [0.79, 0.8, 0.84, 1.2]}, "seebeck_mass_in_electron_masses": {"300 K": [0.73, 0.73, 0.76, 1.5], "600 K": [0.78, 0.79, 0.82, 1.6], "900 K": [0.96, 0.97, 1.0, 1.7]}, "highest_power_factor_over_relaxation_time_1e10_W_per_m_K2_s": {"300 K": 6.0, "600 K": 23, "900 K": 41}, "doping_at_that_power_factor_per_cm3": {"300 K": 1e+21, "600 K": 1e+21, "900 K": 1e+21}, "seebeck_coefficient_at_that_power_factor_microvolt_per_K": {"300 K": -45, "600 K": -93, "900 K": -132}, "with_a_coefficient_of_at_least_100_microvolt_per_K": {"highest_power_factor_over_relaxation_time_1e10_W_per_m_K2_s": {"300 K": 4.5, "600 K": 15}, "doping_at_that_power_factor_per_cm3": {"300 K": 5e+19, "600 K": 5e+20}, "seebeck_coefficient_at_that_power_factor_microvolt_per_K": {"300 K": -135, "600 K": -100}}, "gap_of_these_bands_eV": 1.49}, "ground_state": {"method": "r²SCAN", "program": "dft", "energy_above_hull_meV_per_atom": 9, "magnetic_order": "none"}, "notes_on_the_results": {"notes": ["The bands have a gap of 1.49 eV, against a gap of 1.62 eV without spin–orbit coupling. r²SCAN puts empty f bands too low and filled ones too high, so these results would be unreliable if the narrow f bands of La lay near a band edge, which this calculation doesn't tell.", "Within 0.3 eV of their bottom, the conduction bands have minima at Γ (one valley) and at Γ (one valley, 0.20 eV higher).", "The sums count the calculated bands' states within 1.2 eV of the band edges, with BoltzTraP2's limit on the Fermi function's argument (fd._FD_XMAX) set to 60. For the second set, our script finds the mean squared velocity at each energy in bins of 0.005 meV, on up to eight randomly shifted k-meshes.", "BoltzTraP2 interpolated the bands from 513 k-points that symmetry leaves distinct, and misses further points near the edges by about 1 meV. The crystal's lattice planes lie up to 9.1 Å apart, so each k-point near a band edge was put on a line of 16 across the zone, at right angles to those planes. As a check, the sums were repeated with lines of half as many, and with a Fourier series that is smoother from one line to the next, each time with other random shifts. That changes the given tables of Seebeck coefficients and conductivities by 1% or less, with a coefficient's size taken as at least 86 μV/K and at most 500.", "The undoped values hang on the gap, and the coefficient above all on the assumption that electrons and holes have the same relaxation time. At 900 K they hold only for a perfect crystal, since a real one's defects can outnumber so few carriers. At 300 and 600 K so few carriers cross the gap that they aren't given.", "The highest power factor is sought among the dopings of 10¹⁷ to 10²¹ per cm³ that give the coefficient the carriers' own sign, and leave the Fermi level within 0.5 eV of the gap. At 300, 600 and 900 K it is still rising at one of those limits. At 300 and 600 K its coefficient is under 100 μV/K in size, so the carriers' own conduction of heat would leave a poor thermoelectric."]}, "run_times": {"this_property": ["r²SCAN+SOC single point with band energies, 3 runs (8 atoms, 64 k-points): from 10 s (bands at 39 k-points) to 15 s (bands at 57 k-points) on 16 vCPUs (AMD EPYC), summing to 38 s.", "r²SCAN+SOC single point with band energies, 2 runs (8 atoms, 64 k-points): 2.5 min (bands at 201 k-points) and 7.8 min (bands at 202 k-points) on 4 vCPUs (Intel Xeon).", "BoltzTraP2, band interpolation and Boltzmann transport, 3 runs (8 atoms, 16 bands): from 24 s to 31 s (both of those: 513 irreducible k-points) on 4 vCPUs (AMD EPYC), summing to 82 s.", "BoltzTraP2, band interpolation and search for valleys (8 atoms, 16 bands, 116 irreducible k-points): 3 s on 4 vCPUs (AMD EPYC).", "Together these used 57 vCPU-minutes."]}}